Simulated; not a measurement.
{"formula": "Si(CN2)2", "space_group": "Pn-3m", "property": "infrared spectrum", "method": {"name": "r²SCAN, from the harmonic vibrations at Γ and the Born charges", "program": "dft", "known_error": "In our tests of r²SCAN on 200 measured infrared and Raman lines of 41 crystals, half of the frequencies were within 1.6% and nine in ten within 7%, soft ones worst, but no intensity was compared with a measurement."}, "notes": ["By symmetry, the optical modes are A1g + Eg + 3T2g, seen in Raman spectra alone; 4T1u, seen in infrared spectra alone; and 2A2u + 2Eu + T1g + 2T2u, seen in neither.", "The remaining notes are on the crystal's structure and ground state.", "The gap in r²SCAN is typically 20 to 30% too narrow, by our tests."], "structure": {"origin_choice": 2, "cell": {"a": 6.641}, "sites": [["Si", "2a", 0.25, 0.25, 0.25], ["C", "4b", 0, 0, 0], ["N", "8e", 0.1043, 0.1043, 0.1043]], "relaxed_in": "r²SCAN", "starting_structure": "a calculated one from the Materials Project"}, "values": {"infrared_active_lines": 4, "strongest_line_cm-1": null, "as_calculated_for_the_unstable_structure": {"strongest_line_cm-1": 2275, "its_intensity_km_per_mol": 12602, "total_intensity_km_per_mol": 17528, "highest_polar_longitudinal_frequency_cm-1": 2406, "lines": [{"frequency_cm-1": -64, "symmetry": "T1g", "relative_intensity": null, "raman_active": false, "kinetic_energy": "N 100%", "motion": "turns CN₂ groups"}, {"frequency_cm-1": -37, "symmetry": "T2u", "relative_intensity": null, "raman_active": false, "kinetic_energy": "N 75%, C 25%", "motion": "shifts CN₂ groups"}, {"frequency_cm-1": 313, "symmetry": "T1u", "relative_intensity": 6, "raman_active": false, "kinetic_energy": "N 52%, Si 28%, C 19%", "motion": "shifts CN₂ groups"}, {"frequency_cm-1": 784, "symmetry": "T1u", "relative_intensity": 32, "raman_active": false, "kinetic_energy": "Si 45%, N 40%", "motion": "stretches Si–N"}, {"frequency_cm-1": 2275, "symmetry": "T1u", "relative_intensity": 100, "raman_active": false, "kinetic_energy": "C 70%, N 30%", "motion": "stretches C–N antisymmetrically"}, {"frequency_cm-1": 2459, "symmetry": "A2u", "relative_intensity": null, "raman_active": false, "kinetic_energy": "C 65%, N 35%", "motion": "stretches C–N antisymmetrically"}], "all_absorbing_lines_cm-1": [313, 546, 784, 2275], "their_relative_intensities": [6, 2, 32, 100]}}, "ground_state": {"method": "r²SCAN", "program": "dft", "energy_above_hull_meV_per_atom": 222, "magnetic_order": "none"}, "notes_on_the_results": {"notes": ["No line or strength counts as a value, since the structure is unstable.", "The Born charges, as means over directions and each element's atoms, are 5.23 for Si, 2.11 for C and −2.36 for N. A flat surface's strongest phonon polariton, at which the permittivity is −1, lies at 2368 cm⁻¹.", "An imaginary frequency means that in r²SCAN the crystal would distort along that vibration. Moving the atoms along the vibration at 64i cm⁻¹ would lower the space group to P4_2/n, R-3 or C2/m, or further, depending on how its components are combined.", "The lines are at their harmonic, transverse frequencies, and a negative one is imaginary. Stability away from Γ wasn't calculated. Only some are described one by one, mostly the strongest. Intensities are areas, averaged over directions and for a mole of the formula as it's written. A relative one has the largest as 100, and is null where symmetry forbids the line. Only the main shares of the kinetic energy are given."]}, "run_times": {"this_property": ["r²SCAN DFPT Γ-point phonons, permittivity and Born charges with their ground state (14 atoms, 32 k-points, 32-point k-mesh for the field's response in a reduced basis): 36 s on 16 vCPUs (AMD EPYC)."]}}